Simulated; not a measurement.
{"formula": "LaThN2", "space_group": "R-3m", "property": "Bader charges", "method": {"name": "r²SCAN, with Bader's analysis of the density", "program": "our DFT code", "known_error": "In our tests on over 100 crystals, our DFT code's and VASP's mean charges of an element differed by 0.01 e in the median, and by about 0.3 e at most, in perchlorates, where our DFT code's match a calculation with all the electrons."}, "notes": ["A Bader charge is not an oxidation state: in a salt it's usually smaller, and in an alloy it also counts how the atoms share the space.", "Our own script averages the atoms' charges, and gives any maximum of the density on a bond between two like atoms of a non-metal or metalloid to those atoms.", "Electrons between the atoms, as in an electride, count as an atom's unless the density has a maximum there.", "The values leave out spin–orbit coupling."], "caution": "The crystal's structure or ground state is in some doubt; see the notes after the results.", "values": {"mean_charges_e": {"La": 1.58, "Th": 2.19, "N": -1.88}, "mean_basin_volumes_Å3": {"La": 21.0, "Th": 19.6, "N": 15.5}}, "structure": {"cell": {"a": 3.696, "c": 18.175}, "sites": [["La", "3a", 0, 0, 0], ["Th", "3b", 0, 0, 0.5], ["N", "6c", 0, 0, 0.2417]], "relaxed_in": "r²SCAN", "starting_structure": "a calculated one from the Materials Project"}, "ground_state": {"method": "r²SCAN", "program": "our DFT code", "energy_above_hull_meV_per_atom": 0, "magnetic_order": "none"}, "notes_on_the_results": {"notes": ["The remaining notes are on the crystal's structure and ground state.", "Learned potentials relaxed some other structures of this formula and put them higher, and DFT didn't calculate them, so one may still be lower."]}, "run_times": {"this_property": ["Our DFT code, r²SCAN single point with Bader charges (4 atoms, 2,916 k-points): 16 s on 4 vCPUs (Intel Xeon)."]}}